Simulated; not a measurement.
{"formula": "K3ZrIr2O9", "space_group": "P6_3/mmc", "property": "relaxed structure and formation energy", "method": {"name": "r²SCAN", "program": "Our DFT code, and our DFT code for spin–orbit coupling, in r²SCAN's locally collinear form", "known_error": "On oxides and halides in our tests, it missed measured formation enthalpies by 0.07 eV per atom and volumes by 1% on average. Its competing phases and elements may have used any of our builds. Put on one zero, their energies agreed within 0.13 meV per atom in nine of ten, but about one magnetic run in fifty ended in another state."}, "notes": ["A learned potential took the relaxation's first steps, and DFT finished it. No distortion of lower symmetry was looked for, except any that an order of spins or orbitals brings, so the crystal may be unstable against one.", "The values with spin–orbit coupling rest on a further run, with no atom moved and the spins started along c. All the others leave it out. In our tests on six compounds, our DFT code and VASP differed by 0.01 eV per atom on average in the coupling's effect on the formation energy.", "The hull is built from a list of measured and predicted phases of these elements, in the same method. Most of those were relaxed by a learned potential and then loosely by DFT, which in a few left the potential's cell as it was.", "In our tests the cohesive energies of 22 transition metals missed by 0.4 eV per atom on average, and a compound carries its elements' errors in proportion.", "A label such as K1 counts that element's sites, in the structure's order.", "Our list of phases has no other structure of this formula, so none was compared.", "Without a U, r²SCAN can turn an insulating oxide or halide with moments into a metal.", "The magnetic orders were compared without spin–orbit coupling, which is strong on Ir, and can change which is lowest.", "r²SCAN can give a metal moments that are too large, or that the real one lacks, and can choose the wrong order."], "caution": "Some of these results are doubtful; see the notes after them.", "values": {"formation_energy_eV_per_atom": -1.772, "energy_above_hull_meV_per_atom": 11, "cohesive_energy_eV_per_atom": 4.98, "band_gap_eV": 0.0, "states_at_fermi_level_per_eV_per_atom": null, "unenhanced_sommerfeld_coefficient_mJ_per_K2_per_mol_of_atoms": null, "density_g_per_cm3": 5.96, "volume_Å3_per_atom": 13.69, "magnetic_order": "antiferromagnetic", "kind_of_order_is_decided_in_this_method": true, "net_moment_μB_per_formula_unit": 0.0, "formation_energy_with_spin_orbit_eV_per_atom": -1.788, "band_gap_with_spin_orbit_eV": 0.0, "states_at_fermi_level_with_spin_orbit_per_eV_per_atom": null, "dimensions_of_bonding": 3, "is_polar": false, "nearest_neighbours_Å": {"Ir–O": 1.91, "Zr–O": 2.08, "K–O": 2.84}, "neighbours": {"K1": "12 O (6 at 2.90 and 6 at 2.96 Å) [KO₁₂ anticuboctahedron]", "K2": "12 O (3 at 2.84, 6 at 2.90 and 3 at 3.06 Å) [KO₁₂ cuboctahedron]", "Zr": "6 O at 2.08 Å [ZrO₆ octahedron]", "Ir": "6 O (3 at 1.91 and 3 at 1.98 Å) [IrO₆ octahedron, angles 77 to 94°]", "O1": "2 Ir at 1.98 Å (88° apart) and 4 K (2 at 2.84 and 2 at 2.90 Å)", "O2": "1 Ir at 1.91 Å, 1 Zr at 2.08 Å (Ir–O–Zr 179°) and 4 K (2 at 2.90, 1 at 2.96 and 1 at 3.06 Å)"}, "shortest_distances_of_other_pairs_Å": {"Ir–Ir": 2.75, "K–Ir": 3.41, "K–Zr": 3.56, "K–K": 3.94, "Zr–Ir": 3.98}, "lowest_mixture_of_other_formulas": [{"formula": "K2ZrIrO6", "space_group": "Fm-3m", "share_of_atoms": 0.667, "formation_energy_eV_per_atom": -2.06, "structure_is_from": "Alexandria"}, {"formula": "KIrO3", "space_group": "Pn-3", "share_of_atoms": 0.333, "formation_energy_eV_per_atom": -1.227, "structure_is_from": "the Materials Project"}], "energy_above_that_mixture_meV_per_atom": 11}, "structure": {"cell": {"a": 5.77, "c": 14.242}, "sites": [["K", "2b", 0, 0, 0.25], ["K", "4f", "1/3", "2/3", 0.1017], ["Zr", "2a", 0, 0, 0], ["Ir", "4f", "1/3", "2/3", 0.6535], ["O", "6h", 0.5239, 0.0478, 0.25], ["O", "12k", 0.1727, 0.3454, 0.5814]], "relaxed_in": "r²SCAN", "before_relaxation": {"source": "a guess, made by putting other elements into another crystal's structure, and relaxing or resizing it with learned potentials", "space_group": "P6_3/mmc", "cell": {"a": 5.744, "c": 14.128}, "sites": [["K", "2b", 0, 0, 0.25], ["K", "4f", "1/3", "2/3", 0.0965], ["Zr", "2a", 0, 0, 0], ["Ir", "4f", "1/3", "2/3", 0.6588], ["O", "6h", 0.5171, 0.0342, 0.25], ["O", "12k", 0.1731, 0.3462, 0.5827]]}}, "notes_on_the_results": {"notes": ["Through its 6 O, Zr shares corners with 6 Ir. Through its 6 O, Ir shares a face with 1 Ir, and corners with 3 Zr. That count leaves out K.", "The formation energy is relative to bcc K, ω-Zr (lower in r²SCAN than its usual form), fcc Ir and O₂ molecules.", "The relaxed crystal is itself among the listed phases, one built by analogy with a form of Ba₃ZrIr₂O₉.", "In its magnetic order, a distortion shifts atoms by up to 0.02 Å, which is averaged out in the structure that is given.", "With spin–orbit coupling, Ir's spin density can point many ways within each atom, and r²SCAN has no unique form for that. The run with it takes the locally collinear form, which follows the spin's direction at each point. The gap and Ir's spin can depend strongly on that choice, and on the code. The projected form, which is our DFT code's default and takes only the spin along one axis, tends to give narrower gaps, and the multicollinear form wider ones. None is known to be the most accurate. We haven't tested this form's energies or densities of states against another code.", "No value is given for the states at the Fermi level or the Sommerfeld coefficient, since the states vary too steeply with energy there for an average to describe them."]}, "run_times": {"relaxation_and_ground_state": ["The learned potential PET-MAD, first guess at the structure, which DFT may not use (30 atoms): 15 s on 4 vCPUs (AMD EPYC).", "Our DFT code, r²SCAN single point, 7 runs (30 atoms): from 15 s (50 k-points, light settings) to 51 s (50 k-points, spin-polarised, light settings) on 4 vCPUs (Intel Xeon), summing to 4.3 min.", "Our DFT code, r²SCAN single point, 17 runs (spin-polarised): from 10 s (30 atoms, 50 k-points, light settings) to 3.6 min (60 atoms, 120 k-points) on 16 vCPUs (Intel Xeon), summing to 12 min.", "Our DFT code, r²SCAN relaxation, 3 runs (spin-polarised): from 89 s (30 atoms, 147 k-points, 8 steps) to 2.6 min (60 atoms, 48 k-points, 7 steps) on 16 vCPUs (Intel Xeon), summing to 5.8 min.", "Our DFT code, r²SCAN single point with band energies (60 atoms, 120 k-points, bands at 90 k-points, spin-polarised): 3.7 min on 16 vCPUs (Intel Xeon).", "Our DFT code, r²SCAN single point (60 atoms, 30 k-points, with the density of states on a finer mesh, spin-polarised): 2.8 min on 16 vCPUs (Intel Xeon).", "Our DFT code, r²SCAN+SOC single point (60 atoms, 30 k-points, with the density of states on a finer mesh): 39 min on 16 vCPUs (Intel Xeon).", "Together these used 17 vCPU-hours."]}}